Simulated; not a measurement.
{"formula": "CoGaSn2Te", "space_group": "P4/mmm", "property": "relaxed structure and formation energy", "method": {"name": "r²SCAN", "program": "dft", "known_error": "On compounds other than oxides and halides in our tests, it missed measured formation enthalpies by 0.06 eV per atom and volumes by 1.6% on average. Its competing phases and elements may have used any of our builds. Put on one zero, their energies agreed within 0.13 meV per atom in nine of ten, but about one magnetic run in fifty ended in another state."}, "notes": ["A learned potential took the relaxation's first steps, and DFT finished it. No distortion of lower symmetry was looked for, except any that an order of spins or orbitals brings, so the crystal may be unstable against one.", "The values with spin–orbit coupling rest on a further run, with no atom moved. All the others leave it out.", "The hull is built from a list of measured and predicted phases of these elements, in the same method. Most of those were relaxed by a learned potential and then loosely by DFT, which in a few left the potential's cell as it was.", "In our tests the cohesive energies of 22 transition metals missed by 0.4 eV per atom on average, and a compound carries its elements' errors in proportion.", "The states at the Fermi level are averaged over about 0.1 eV.", "Our list of phases has no other structure of this formula, so none was compared."], "structure": {"cell": {"a": 4.98, "c": 4.635}, "sites": [["Co", "1a", 0, 0, 0], ["Ga", "1b", 0, 0, 0.5], ["Sn", "2f", 0, 0.5, 0], ["Te", "1d", 0.5, 0.5, 0.5]], "relaxed_in": "r²SCAN", "before_relaxation": {"source": "a calculated one from the Alexandria database", "space_group": "P4/mmm", "cell": {"a": 5.012, "c": 4.672}, "sites": [["Co", "1a", 0, 0, 0], ["Ga", "1b", 0, 0, 0.5], ["Sn", "2f", 0, 0.5, 0], ["Te", "1d", 0.5, 0.5, 0.5]]}}, "values": {"formation_energy_eV_per_atom": -0.045, "energy_above_hull_meV_per_atom": 139, "cohesive_energy_eV_per_atom": 3.32, "band_gap_eV": 0.0, "states_at_fermi_level_per_eV_per_atom": 0.12, "unenhanced_sommerfeld_coefficient_mJ_per_K2_per_mol_of_atoms": 0.29, "density_g_per_cm3": 7.13, "volume_Å3_per_atom": 22.99, "magnetic_order": "none", "formation_energy_with_spin_orbit_eV_per_atom": -0.041, "band_gap_with_spin_orbit_eV": 0.0, "states_at_fermi_level_with_spin_orbit_per_eV_per_atom": 0.13, "dimensions_of_bonding": 3, "is_polar": false, "nearest_neighbours_Å": {"Co–Ga": 2.32, "Co–Sn": 2.49, "Sn–Te": 3.4}, "neighbours": {"Co": "2 Ga at 2.32 Å and 4 Sn at 2.49 Å", "Ga": "2 Co at 2.32 Å (180° apart)", "Sn": "2 Co at 2.49 Å (180° apart), 4 Ga at 3.40 Å and 4 Te at 3.40 Å", "Te": "8 Sn at 3.40 Å [distorted TeSn₈ cube]"}, "shortest_distances_of_other_pairs_Å": {"Sn–Sn": 3.52}, "lowest_mixture_of_other_formulas": [{"formula": "Co2Sn3Te3", "space_group": "R-3", "share_of_atoms": 0.32, "formation_energy_eV_per_atom": -0.213, "structure_is_from": "the Materials Project"}, {"formula": "Sn", "share_of_atoms": 0.28}, {"formula": "CoGa", "space_group": "Pm-3m", "share_of_atoms": 0.24, "formation_energy_eV_per_atom": -0.189, "structure_is_from": "the Materials Project"}, {"formula": "GaTe", "space_group": "C2/m", "share_of_atoms": 0.16, "formation_energy_eV_per_atom": -0.445, "structure_is_from": "the Materials Project"}], "energy_above_that_mixture_meV_per_atom": 139}, "notes_on_the_results": {"notes": ["Through its 4 Te, Sn shares edges with 8 Sn, and corners with 12 Sn (Sn–Te–Sn 118 to 180°). That count leaves out Co and Ga.", "The formation energy is relative to ferromagnetic fcc Co (lower in r²SCAN than its usual form), α-Ga, grey Sn and trigonal Te.", "No lower state came from starting with parallel spins.", "It has no gap, as the valence and conduction bands overlap, by at least 0.54 eV.", "With spin–orbit coupling it has no gap, as the valence and conduction bands overlap by at least 0.44 eV. Without it there is none, as they overlap by at least 0.54 eV. The two overlaps come from different k-points, so a change in them needn't all be the coupling's."]}, "run_times": {"relaxation_and_ground_state": ["The learned potential PET-OMat, first guess at the structure, which DFT may not use (5 atoms): 7 s on 4 vCPUs (Intel Xeon).", "r²SCAN single point, 4 runs (5 atoms): from 5 s (250 k-points, light settings) to 9 s (250 k-points, spin-polarised, light settings) on 4 vCPUs (AMD EPYC), summing to 30 s.", "r²SCAN relaxation, 2 runs (5 atoms): 13 s (320 k-points, 5 steps) and 15 s (768 k-points, 3 steps) on 4 vCPUs (AMD EPYC).", "r²SCAN single point with band energies, 3 runs (5 atoms, 384 k-points): from 8 s (bands at 16 k-points) to 10 s (bands at 193 k-points) on 4 vCPUs (AMD EPYC), summing to 26 s.", "r²SCAN single point with band energies (5 atoms, 384 k-points, bands at 597 k-points): 13 s on 16 vCPUs (AMD EPYC).", "r²SCAN single point with density of states (5 atoms, 224 k-points, 1,792-point k-mesh for the density of states): 12 s on 4 vCPUs (AMD EPYC).", "r²SCAN+SOC single point with density of states (5 atoms, 224 k-points, 1,792-point k-mesh for the density of states): 16 s on 16 vCPUs (AMD EPYC).", "r²SCAN+SOC single point with band energies (5 atoms, 224 k-points, bands at 12 k-points): 15 s on 4 vCPUs (AMD EPYC).", "Together these used 16 vCPU-minutes."]}}